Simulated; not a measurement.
{"material": "amorphous Al₃₇Si₃₇Hf₂₆ oxide", "family": "amorphous high-κ oxides", "design": {"base": "Hf", "second": "Si", "second_percent": 37, "third": "Al", "third_percent": 37, "fourth": null, "fourth_percent": 0, "nitrogen": 0}, "nominal_atomic_percent": {"Al": 13.14, "Hf": 9.24, "O": 64.48, "Si": 13.14}, "method": "One cell of this glass, which learned potentials quenched from the melt and DFT then relaxed. One cell's values scatter about the glass's. Springs kept the hot anions from pairing. So fast a quench leaves more disorder than a real glass has, and the composition may really crystallise or unmix. VASP then calculated the cells in r²SCAN+rVV10 at one k-point, without spin. A cell counts as relaxed if no force is over 0.15 eV/Å. A learned potential proposes how the ions follow a strain or a field, and directions in which it slides are pinned. That can leave one cell's modulus a fifth too high. The moduli are Voigt's averages, an upper bound. Neighbours are counted within 1.32 times the cation's usual distance to its three nearest anions, and their means are over the cations. The mean bond length averages each kind of bond's median. The formation energy is from the elements' crystals and molecules, whose runs had their own cutoff and k-meshes, with no correction. The electrons' responses are plain r²SCAN's. The spectrum is of independent electrons on a finer mesh, with the empty bands raised by HSE06's shift. Tauc's line is fitted where α is 30,000 to 200,000 per cm, and no gap is given where it ends well below the cells' lowest transitions. The index is at 633 nm, from ε∞ in a finite field, with that spectrum's dispersion.", "check_against_measurements": {"summary": "Against measurements on dense films and bulk glasses of oxides and oxynitrides, this method's mean error, and its root-mean-square error in a change, were: density 1% low and 5% (45 cases); Young's modulus 18% low and 21% (29 cases); index 1% high and 3% (34 cases); dielectric constant κ 3% low and 37% (76 cases); Tauc gap 13% low and 23% (31 cases, and 1 with no value). Over amorphous materials of all sorts, they were 1% high and 2% for 50 bond lengths, and 1% high and 13% for 53 coordination numbers. No formation energy or thermal conductivity was compared.", "properties": {"density": {"bar": "met", "least_change_taken_as_resolved": "12%"}, "Young's modulus": {"bar": "missed, with an error in a change of 21% (23% among films), against a bar of 11% and 64% for predicting no change", "least_change_taken_as_resolved": "26%"}, "refractive index": {"bar": "missed, with an error in a change of 4.1% among films, against a bar of 3.5% and 19% for predicting no change", "least_change_taken_as_resolved": "7%"}, "dielectric constant κ": {"bar": "missed, with an error in a change of 37% (45% among films), against a bar of 15% and 90% for predicting no change", "least_change_taken_as_resolved": "57%"}, "Tauc gap": {"bar": "missed, with an error in a change of 23%, against a bar of 9% and 39% for predicting no change", "least_change_taken_as_resolved": "26%"}, "mean bond length": {"bar": "missed, with an error in a change of 2.7% among films, against a bar of 2% and 22% for predicting no change", "least_change_taken_as_resolved": "4%"}, "mean coordination number": {"bar": "missed, with an error in a change of 13% (15% among films), against a bar of 10% and 69% for predicting no change", "least_change_taken_as_resolved": "17%"}}}, "atoms_in_the_cell": {"Al": 12, "Hf": 9, "O": 62, "Si": 13}, "density_g_per_cm3": 4.687, "youngs_modulus_gpa": 103.257, "mean_coordination": 4.882, "mean_bond_length_angstrom": 1.855, "formation_energy_ev_per_atom": -3.215, "bulk_modulus_gpa": 70.294, "shear_modulus_gpa": 41.132, "failures": [], "structure_from_the_learned_potential": {"cubic_cell_side_angstrom": 10.552, "positions_angstrom": {"Al": [[7.508, 9.237, 6.681], [10.409, 9.613, 8.168], [6.923, 3.603, 6.298], [0.203, 10.481, 5.321], [9.867, 7.597, 6.295], [0.764, 3.467, 9.751], [6.233, 2.644, 3.4], [5.99, 5.141, 2.388], [3.272, 6.881, 1.118], [4.999, 10.24, 8.731], [4.285, 5.941, 7.652], [6.39, 6.867, 10.183]], "Hf": [[3.024, 4.512, 2.749], [0.561, 1.506, 2.153], [0.449, 6.688, 3.335], [2.756, 8.637, 6.361], [3.015, 9.869, 3.441], [1.604, 6.687, 8.732], [4.955, 0.73, 5.913], [1.745, 1.333, 7.802], [1.035, 9.294, 0.299]], "O": [[0.712, 5.155, 9.472], [7.924, 9.343, 2.411], [4.061, 1.224, 4.017], [9.449, 9.389, 6.473], [4.957, 3.688, 2.813], [4.193, 10.094, 10.257], [1.862, 8.571, 4.415], [0.093, 2.687, 8.277], [5.826, 3.768, 7.677], [2.641, 5.186, 7.103], [1.248, 9.975, 6.816], [1.08, 0.058, 9.243], [8.911, 10.108, 8.922], [8.609, 7.242, 7.489], [2.438, 2.887, 9.057], [0.245, 8.221, 9.189], [6.813, 7.959, 5.742], [9.963, 10.249, 3.778], [1.971, 10.51, 1.717], [2.922, 1.735, 6.224], [8.983, 4.027, 0.732], [7.221, 5.423, 6.244], [2.276, 7.684, 10.43], [2.038, 2.675, 3.067], [6.54, 9.336, 8.405], [6.345, 6.191, 3.757], [5.548, 1.293, 8.209], [10.491, 8.231, 1.985], [4.798, 6.225, 5.962], [0.055, 1.444, 6.277], [4.816, 3.037, 10.066], [6.734, 0.065, 6.004], [6.717, 5.324, 0.514], [6.905, 1.308, 2.559], [0.545, 2.405, 0.515], [6.099, 2.581, 5.165], [3.412, 7.516, 7.871], [8.239, 5.109, 8.903], [3.427, 8.495, 1.943], [1.95, 6.137, 2.018], [6.104, 6.448, 8.441], [0.553, 3.994, 6.017], [7.742, 7.952, 10.254], [0.97, 7.365, 6.852], [2.733, 3.956, 0.824], [5.379, 9.855, 2.096], [3.07, 3.679, 4.906], [5.021, 7.702, 0.271], [7.018, 10.458, 0.21], [8.566, 3.172, 6.566], [9.613, 2.558, 2.945], [7.264, 2.877, 9.721], [1.861, 5.673, 4.457], [3.786, 10.217, 7.469], [3.704, 5.351, 9.341], [9.856, 5.197, 2.842], [7.412, 3.971, 2.836], [1.633, 0.697, 4.348], [4.424, 5.848, 1.918], [9.7, 7.236, 4.668], [9.981, 10.462, 1.178], [4.175, 9.493, 5.113]], "Si": [[7.676, 9.444, 9.654], [6.219, 6.566, 5.281], [2.692, 2.051, 4.527], [7.571, 6.062, 7.77], [10.104, 2.926, 6.74], [9.527, 9.5, 2.432], [5.87, 2.711, 8.902], [7.804, 4.305, 10.259], [4.555, 9.12, 0.912], [9.004, 3.925, 2.389], [3.444, 3.859, 9.965], [2.019, 4.68, 5.725], [6.882, 10.46, 1.851]]}}, "structure_relaxed_by_dft": {"cubic_cell_side_angstrom": 10.521, "positions_angstrom": {"Al": [[7.496, 9.226, 6.68], [10.368, 9.596, 8.132], [6.909, 3.599, 6.276], [0.199, 10.447, 5.298], [9.832, 7.579, 6.259], [0.781, 3.433, 9.748], [6.206, 2.637, 3.39], [5.974, 5.129, 2.37], [3.253, 6.842, 1.091], [4.951, 10.208, 8.704], [4.287, 5.946, 7.645], [6.37, 6.842, 10.155]], "Hf": [[3.011, 4.498, 2.739], [0.537, 1.472, 2.174], [0.474, 6.693, 3.34], [2.741, 8.598, 6.331], [3.032, 9.833, 3.417], [1.594, 6.656, 8.702], [4.946, 0.742, 5.894], [1.765, 1.31, 7.777], [1.025, 9.259, 0.29]], "O": [[0.719, 5.12, 9.449], [7.877, 9.292, 2.416], [4.064, 1.226, 3.982], [9.422, 9.371, 6.438], [4.938, 3.678, 2.797], [4.147, 10.076, 10.231], [1.857, 8.521, 4.375], [0.109, 2.676, 8.262], [5.831, 3.76, 7.667], [2.654, 5.175, 7.101], [1.239, 9.933, 6.782], [1.055, 0.065, 9.208], [8.847, 10.082, 8.848], [8.586, 7.231, 7.461], [2.458, 2.859, 9.028], [0.234, 8.199, 9.149], [6.8, 7.96, 5.724], [9.952, 10.24, 3.731], [1.958, 10.471, 1.71], [2.921, 1.742, 6.19], [8.981, 4.044, 0.759], [7.198, 5.417, 6.212], [2.263, 7.656, 10.388], [2.015, 2.663, 3.058], [6.484, 9.297, 8.382], [6.323, 6.197, 3.726], [5.523, 1.287, 8.19], [10.456, 8.191, 1.962], [4.78, 6.235, 5.947], [0.071, 1.437, 6.255], [4.835, 3.034, 10.058], [6.728, 0.087, 6.004], [6.7, 5.301, 0.513], [6.883, 1.3, 2.561], [0.522, 2.374, 0.533], [6.065, 2.582, 5.153], [3.404, 7.512, 7.864], [8.223, 5.095, 8.876], [3.399, 8.445, 1.933], [1.934, 6.103, 1.996], [6.084, 6.429, 8.414], [0.573, 3.982, 6.003], [7.722, 7.927, 10.226], [0.962, 7.32, 6.814], [2.712, 3.918, 0.82], [5.331, 9.824, 2.104], [3.08, 3.677, 4.879], [5.0, 7.686, 0.254], [6.975, 10.423, 0.216], [8.55, 3.173, 6.55], [9.578, 2.542, 2.977], [7.283, 2.853, 9.702], [1.878, 5.678, 4.459], [3.728, 10.216, 7.455], [3.707, 5.342, 9.333], [9.852, 5.172, 2.894], [7.389, 3.962, 2.841], [1.641, 0.677, 4.33], [4.409, 5.827, 1.897], [9.652, 7.269, 4.623], [9.923, 10.414, 1.151], [4.161, 9.475, 5.109]], "Si": [[7.631, 9.417, 9.62], [6.202, 6.571, 5.254], [2.692, 2.046, 4.5], [7.552, 6.047, 7.741], [10.088, 2.916, 6.729], [9.482, 9.45, 2.413], [5.882, 2.695, 8.888], [7.807, 4.292, 10.239], [4.518, 9.09, 0.904], [8.99, 3.92, 2.416], [3.452, 3.838, 9.943], [2.037, 4.672, 5.717], [6.843, 10.419, 1.856]]}}, "run_times": ["melt and quench on the learned potential PET-MAD-S 1.6 (with VASP's single points, to correct its pressure), 6 runs (96 to 101 atoms): 3,036 to 5,964 s each on 4 vCPUs (AMD EPYC, Intel Xeon).", "r²SCAN+rVV10 relaxation in VASP, 6 runs (96 to 101 atoms): 187 to 845 s each on 16 vCPUs (AMD EPYC, Intel Xeon).", "r²SCAN response to a field in VASP, 4 runs (96 to 101 atoms): 838 to 1,474 s each on 16 vCPUs (AMD EPYC, Intel Xeon).", "r²SCAN+rVV10 force constants in VASP, 4 runs (96 to 101 atoms): 490 to 913 s each on 16 vCPUs (AMD EPYC, Intel Xeon).", "r²SCAN+rVV10 elastic constants in VASP, 5 runs (96 to 101 atoms): 483 to 1,029 s each on 16 vCPUs (AMD EPYC, Intel Xeon).", "HSE06 levels in VASP, 4 runs (96 to 101 atoms): 103 to 145 s each on 16 vCPUs (AMD EPYC, Intel Xeon).", "r²SCAN optical spectrum in VASP, 4 runs (96 to 101 atoms): 536 to 600 s each on 16 vCPUs (AMD EPYC, Intel Xeon).", "r²SCAN+rVV10 elastic constants in VASP, with no result: 997 s on 16 vCPUs (AMD EPYC).", "r²SCAN response to a field in VASP (again, by damped steps, as the Born charges had missed their sum rule) (99 atoms): 1,184 s on 16 vCPUs (AMD EPYC)."]}